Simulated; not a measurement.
{"formula": "WRu3", "space_group": "P-6m2", "property": "pair of antisites", "of": {"defect": "Ru and W on each other's sites", "charge": 0}, "method": {"name": "r²SCAN supercell, relaxed in a fixed cell", "program": "dft", "known_error": "It wasn't checked against measurement; in seven tests a larger cell changed it by up to 0.34 eV, and may change it by more where the two atoms aren't neighbours or leave their sites."}, "notes": ["Two nearby atoms of unlike elements, from among Ru and W, were exchanged in a supercell of 48 atoms that repeats every 9.5 Å, and all atoms were relaxed in the fixed cell.", "An element's sites are numbered in the order in which the structure lists them.", "The values leave out spin–orbit coupling."], "caution": "The crystal's structure or ground state is in some doubt; see the notes after the results.", "structure": {"cell": {"a": 2.737, "c": 8.707}, "sites": [["W", "1a", 0, 0, 0], ["Ru", "1b", 0, 0, 0.5], ["Ru", "2h", "1/3", "2/3", 0.2563]], "relaxed_in": "r²SCAN", "starting_structure": "an ordered model of a disordered alloy, made by putting other elements into a structure from the Materials Project or the Crystallography Open Database and relaxing it with the learned potential PET-OMat"}, "values": {"energy_to_exchange_two_nearby_atoms_eV": -1.13}, "ground_state": {"method": "r²SCAN", "program": "dft", "energy_above_hull_meV_per_atom": 131, "magnetic_order": "none"}, "notes_on_the_results": {"notes": ["The cheapest pair is Ru1–W (4.35 Å), whose exchange takes −1.13 eV. Since that is below zero, the crystal is lower with some atoms exchanged than in this order.", "The mean distance to the atoms that were nearest to each site goes from 2.69 to 2.70 Å with W on Ru1's site (12 Ru) and from 2.74 to 2.71 Å with Ru on W's site (6 W and 6 Ru).", "A learned potential (PET-OMat) gave DFT its first guesses, and found no other low minimum by pushing the atoms around this pair, leaving aside any in which it goes back. Also relaxed: Ru2–W (2.73 Å), 0.41 eV higher. That comparison is only on the relaxation's coarser k-points.", "The remaining notes are on the crystal's structure and ground state.", "The crystal lies 131 meV per atom above another structure of this formula, one from the Materials Project in space group P6_3/mmc."]}, "run_times": {"this_property": ["The learned potential PET-OMat, relaxations of a supercell with an antisite pair (48 atoms, 2 defect positions): 21 s on 16 vCPUs (AMD EPYC).", "r²SCAN relaxation in a fixed cell, 3 runs (48 atoms, 25 k-points): from 29 s (4 steps) to 73 s (5 steps) on 16 vCPUs (AMD EPYC), summing to 2.2 min.", "r²SCAN single point, 5 runs (48 atoms): from 40 s (25 k-points, spin-polarised) to 2.0 min (6×6×6 k-mesh) on 16 vCPUs (AMD EPYC), summing to 7.5 min.", "r²SCAN single point, 2 runs (4 atoms): 6 s (300 k-points) and 16 s (2,592 k-points) on 4 vCPUs (AMD EPYC).", "Together these used 2.7 vCPU-hours.", "Its runs, timed or not, include those on the perfect crystal."]}}